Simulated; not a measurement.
{"material": "amorphous La₄₉Zr₃₀Al₂₁ oxide", "family": "amorphous high-κ oxides", "design": {"base": "La", "second": "Al", "second_percent": 21, "third": "Zr", "third_percent": 30, "fourth": null, "fourth_percent": 0, "nitrogen": 0}, "nominal_atomic_percent": {"Al": 7.92, "La": 18.49, "O": 62.26, "Zr": 11.32}, "method": "The learned potential PET-MAD-S 1.6 cooled 6 melts of about 98 atoms (starting temperature 3700 to 4400 K) at 81 to 270 K/ps, with its pressure corrected to DFT's, to 45% of their starting temperature, and then to 300 K in a few ps. r²SCAN+rVV10 then relaxed each glass's atoms and volume at 0 K. Springs kept the hot anions from pairing. So fast a quench leaves more disorder than a real glass has, and the composition may really crystallise or unmix. VASP then calculated the cells in r²SCAN+rVV10 at one k-point, without spin. A cell counts as relaxed if no force is over 0.15 eV/Å. A learned potential proposes how the ions follow a strain or a field, and directions in which it slides are pinned. That can leave one cell's modulus a fifth too high. The moduli are Voigt's averages, an upper bound. Neighbours are counted within 1.32 times the cation's usual distance to its three nearest anions, and their means are over the cations. The mean bond length averages each kind of bond's median. The formation energy is from the elements' crystals and molecules, whose runs had their own cutoff and k-meshes, with no correction. The electrons' responses are plain r²SCAN's. The spectrum is of independent electrons on a finer mesh, with the empty bands raised by HSE06's shift. Tauc's line is fitted where α is 30,000 to 200,000 per cm, and no gap is given where it ends well below the cells' lowest transitions. The index is at 633 nm, from ε∞ in a finite field, with that spectrum's dispersion.", "check_against_measurements": {"summary": "Against measurements on dense films and bulk glasses of oxides and oxynitrides, this method's mean error, and its root-mean-square error in a change, were: density 1% low and 5% (45 cases); Young's modulus 18% low and 21% (29 cases); index 1% high and 3% (34 cases); dielectric constant κ 3% low and 37% (76 cases); Tauc gap 13% low and 23% (31 cases, and 1 with no value). Over amorphous materials of all sorts, they were 1% high and 2% for 50 bond lengths, and 1% high and 13% for 53 coordination numbers. No formation energy or thermal conductivity was compared.", "properties": {"density": {"bar": "met", "least_change_taken_as_resolved": "12%"}, "Young's modulus": {"bar": "missed, with an error in a change of 21% (23% among films), against a bar of 11% and 64% for predicting no change", "least_change_taken_as_resolved": "26%"}, "refractive index": {"bar": "missed, with an error in a change of 4.1% among films, against a bar of 3.5% and 19% for predicting no change", "least_change_taken_as_resolved": "7%"}, "dielectric constant κ": {"bar": "missed, with an error in a change of 37% (45% among films), against a bar of 15% and 90% for predicting no change", "least_change_taken_as_resolved": "57%"}, "Tauc gap": {"bar": "missed, with an error in a change of 23%, against a bar of 9% and 39% for predicting no change", "least_change_taken_as_resolved": "26%"}, "mean bond length": {"bar": "missed, with an error in a change of 2.7% among films, against a bar of 2% and 22% for predicting no change", "least_change_taken_as_resolved": "4%"}, "mean coordination number": {"bar": "missed, with an error in a change of 13% (15% among films), against a bar of 10% and 69% for predicting no change", "least_change_taken_as_resolved": "17%"}}}, "known_limit": "In the comparison with measurements, five of nine films with much La or Zr had a calculated κ of 1.6 to 1.8 times the measured one, though two of LaLuO₃ had a third too little. So a rise in κ that comes from adding either may not be real.", "density_g_per_cm3": {"mean": 5.523, "standard_error": 0.043, "cells": 6}, "youngs_modulus_gpa": {"mean": 102.36, "standard_error": 2.688, "cells": 6}, "refractive_index": {"mean": 2.031, "standard_error": 0.012, "cells": 4}, "static_dielectric_constant": {"mean": 22.64, "standard_error": 1.138, "cells": 4}, "tauc_gap_ev": {"mean": 5.28, "standard_error": 0.033, "cells": 4}, "mean_coordination": {"mean": 6.229, "standard_error": 0.056, "cells": 6}, "mean_bond_length_angstrom": {"mean": 2.285, "standard_error": 0.005, "cells": 6}, "formation_energy_ev_per_atom": {"mean": -3.631, "standard_error": 0.003, "cells": 6}, "reuss_lower_bound_on_youngs_modulus_gpa": 94.359, "neighbours": {"Al": {"O": {"number": 4.106, "median_distance_angstrom": 1.77}}, "La": {"O": {"number": 7.321, "median_distance_angstrom": 2.499}}, "O": {"Al": {"number": 0.524, "median_distance_angstrom": 1.77}, "La": {"number": 2.168, "median_distance_angstrom": 2.499}, "Zr": {"number": 1.082, "median_distance_angstrom": 2.107}}, "Zr": {"O": {"number": 5.94, "median_distance_angstrom": 2.107}}}, "spectrum": {"note": "Near and below the gap it includes the defect states that so fast a quench leaves.", "photon_energy_ev": [4.3, 4.8, 5.3, 5.8, 6.3, 6.8, 7.3, 7.8, 8.3], "epsilon_2": [0.0, 0.0, 0.022, 0.407, 1.378, 3.079, 4.461, 4.692, 4.59]}, "notes_on_the_results": {"remarks": ["1 of the 6 melts showed Bragg peaks at first, and ended amorphous only when cooled again, faster.", "HSE06's highest filled and lowest empty levels at Γ, which may be a defect's, lie 5.15, 5.04, 5.35, 5.11 eV apart in the cells. It puts the six levels on each side of the gap 1.14 eV further apart, on average, than r²SCAN does.", "Tauc's line is fitted to the cells' mean r²SCAN spectrum of independent electrons, raised by that much, where α is 30,000 to 200,000 cm⁻¹. α first reaches 10,000 cm⁻¹ at 5.55 eV and 100,000 cm⁻¹ at 6.10 eV.", "The cells' own indices are 2.049, 2.000, 2.025, 2.052, and those cells' mean density is 5.546 g/cm³."]}, "run_times": ["melt and quench on the learned potential PET-MAD-S 1.6 (with VASP's single points, to correct its pressure), 6 runs (98 to 101 atoms): 6,101 to 9,635 s each on 4 vCPUs (AMD EPYC).", "r²SCAN+rVV10 relaxation in VASP, 6 runs (98 to 101 atoms): 407 to 1,795 s each on 16 vCPUs (AMD EPYC, Intel Xeon).", "r²SCAN response to a field in VASP, 4 runs (98 to 101 atoms): 1,779 to 4,041 s each on 16 vCPUs (AMD EPYC, Intel Xeon).", "r²SCAN+rVV10 force constants in VASP, 4 runs (98 to 101 atoms): 794 to 1,598 s each on 16 vCPUs (AMD EPYC, Intel Xeon).", "r²SCAN+rVV10 elastic constants in VASP, 6 runs (98 to 101 atoms): 1,569 to 2,097 s each on 16 vCPUs (AMD EPYC, Intel Xeon).", "HSE06 levels in VASP, 4 runs (98 to 101 atoms): 339 to 646 s each on 16 vCPUs (AMD EPYC, Intel Xeon).", "r²SCAN optical spectrum in VASP, 4 runs (98 to 101 atoms): 1,279 to 1,705 s each on 16 vCPUs (AMD EPYC)."]}